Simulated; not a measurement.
{"formula": "Ti4WIr5", "space_group": "P4/mmm", "property": "orbital make-up of the electronic states", "method": {"name": "r²SCAN, with Löwdin's projections of the states", "program": "our DFT code", "known_error": "In our tests on 61 crystals, our DFT code and VASP agreed within 0.05 eV on a centre and 1 point on a share nine times in ten, but another choice of orbitals often changes a share by 10 to 60% of itself, and typically moves a centre by 0.1 eV, or by 0.3 for an early metal's d and 0.7 for a metal's p."}, "notes": ["Our DFT code projects the states on free atoms' orbitals, made orthogonal by Löwdin's method, and our own script averages over energy, so counts and shares are approximate.", "A shell's centre is the mean energy of the middle 80% of its filled states, over all its element's atoms, and its marks are the means around their 10% and 90% points. Its count includes its share of the bonds, so a formally empty shell has one too.", "Energies are from the Fermi level, and states are counted down to −12 eV, or −17 for Ti 3d and W 5d. A shell may have gaps between its marks, so its centre is a mean and needn't be a level. Weight in a distant band can pull a mark far out, and the centre too.", "Densities of states are of both spins, and are converged to about 5%, except beside narrow peaks and in dips. Those at the Fermi level are averaged over about 0.1 eV, so beside a steep edge they take in its tail.", "The rest of the states lies in shells that aren't named, such as most elements' outer s, or in no orbital, as between the atoms. Most metals' empty p shells aren't projected on, so their neighbours' counts and shares take in part of that weight.", "These states are calculated without spin–orbit coupling, which would split Ir 5d and W 5d."], "values": {"filled_shells": {"Ti 3d": {"electrons_per_atom": 2.8, "centre_eV": -2.73, "lower_mark_eV": -5.3, "upper_mark_eV": -0.3}, "W 5d": {"electrons_per_atom": 4.9, "centre_eV": -3.27, "lower_mark_eV": -6.1, "upper_mark_eV": -0.6}, "Ir 5d": {"electrons_per_atom": 7.9, "centre_eV": -3.58, "lower_mark_eV": -5.5, "upper_mark_eV": -1.5}}, "states_at_the_fermi_level_per_eV_per_atom": 0.8, "mean_states_per_eV_per_atom_in_ranges_from_the_fermi_level": {"−1.5 to 0 eV": 0.66, "−0.3 to 0 eV": 0.76, "0 to 0.3 eV": 0.87, "0 to 1.5 eV": 0.97}, "shares_at_the_fermi_level_percent": {"Ti 3d": 58, "Ir 5d": 21, "W 5d": 9, "the rest": 12}, "states_at_the_fermi_level_per_eV_per_atom_of_its_element": {"Ti 3d": 1.17, "W 5d": 0.7, "Ir 5d": 0.35}}, "structure": {"cell": {"a": 2.875, "c": 17.977}, "sites": [["Ti", "2g", 0, 0, 0.2049], ["Ti", "2g", 0, 0, 0.4017], ["W", "1a", 0, 0, 0], ["Ir", "1d", 0.5, 0.5, 0.5], ["Ir", "2h", 0.5, 0.5, 0.1039], ["Ir", "2h", 0.5, 0.5, 0.3036]], "relaxed_in": "r²SCAN", "starting_structure": "a calculated one from the Alexandria database"}, "ground_state": {"method": "r²SCAN", "program": "our DFT code", "energy_above_hull_meV_per_atom": 71, "magnetic_order": "none"}, "notes_on_the_results": {"notes": ["Within 1.5 eV of the Fermi level the density of states, per eV and atom and averaged over about 0.1 eV, is highest (1.40) at the upper end of that range. Within 1.5 eV of the Fermi level it is lowest (0.53) at −0.60 eV."]}, "run_times": {"this_property": ["Our DFT code, r²SCAN single point with density of states (10 atoms, 432 k-points, 2,116-point k-mesh for the density of states): 19 s on 16 vCPUs (AMD EPYC)."]}}